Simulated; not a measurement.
{"formula": "TiFe", "space_group": "Pm-3m", "property": "relaxed structure and ground state", "method": {"name": "r²SCAN0", "program": "dft", "in_general": "The crystal is relaxed with density functional theory in a plane-wave PAW code, using r²SCAN0, a hybrid of r²SCAN with a quarter of exact exchange, with spin. DFT starts from a learned potential's guess (PET-MAD or PET-OMat) where that lies near the starting structure, and from the starting structure too where the guess goes far. A few collinear magnetic orders are tried wherever a moment survives, and the relaxation keeps the starting symmetry unless such an order lowers it. All this is at 0 K, for perfectly ordered crystals, without zero-point energy, spin–orbit coupling, a Hubbard U or long-range dispersion forces. Here r²SCAN relaxes each crystal first and searches its magnetic orders. r²SCAN0 then relaxes it again on a coarser k-mesh, and its energy is corrected to the usual mesh by the change that r²SCAN shows between the two. In HSE06, where we tested it, that leaves an error of about 2 meV per atom in an insulator, and up to 20 in a metal. Where both functionals give a crystal no moments and a gap of over 0.15 eV, and r²SCAN shows that the coarser mesh displaces its structure, that is corrected in the same way.", "caveats": ["In a magnetic alloy or element, r²SCAN0 has several states of the d orbitals, and one of lower symmetry may lie below this one. In our tests in HSE06 one did in four of eight such metals, by 0.04 to 0.21 eV per atom."]}, "notes": ["In a magnetic alloy or element, r²SCAN0 has several states of the d orbitals, and one of lower symmetry may lie below this one. In our tests in HSE06 one did in four of eight such metals, by 0.04 to 0.21 eV per atom.", "r²SCAN0 began from r²SCAN's result, and ran on a coarser k-mesh. Its energy is corrected to the usual mesh by the change that r²SCAN shows between the two, which in a metal leaves it uncertain by 5 to 20 meV per atom."], "values": {"volume_Å3_per_atom": 14.89, "density_g_per_cm3": 5.78, "formation_energy_eV_per_atom": -0.12, "band_gap_eV": 0.0, "magnetic_order": "ferrimagnetic", "net_spin_moment_μB_per_formula_unit": 0.5, "largest_atomic_spin_moment_μB": 3.01}, "structure": {"cell": {"a": 3.1}, "sites": [["Ti", "1a", 0, 0, 0], ["Fe", "1b", 0.5, 0.5, 0.5]], "relaxed_in": "r²SCAN0", "starting_structure": "a measured one from the Crystallography Open Database", "before_relaxation": {"space_group": "Pm-3m", "cell": {"a": 2.976}, "sites": [["Ti", "1a", 0, 0, 0], ["Fe", "1b", 0.5, 0.5, 0.5]]}}, "measured": ["Measured at an unlisted temperature: a = 2.976 Å (Ray et al., Metallurgical Transactions 3, 627, 1972; COD 1522778). The relaxed volume is 13.0% larger."], "notes_on_the_results": {"notes": ["Relaxed TiFe: space group Pm-3m, 2 atoms in the primitive cell, 14.89 Å³ per atom, 5.78 g/cm³", "Neighbours: Ti has 8 Fe at 2.68 Å and 6 Ti at 3.10 Å. Fe has 8 Ti at 2.68 Å and 6 Fe at 3.10 Å.", "Formation energy: −0.120 eV per atom, from ω-Ti (space group P6/mmm, ferrimagnetic in the lowest state that our search found in r²SCAN0, unlike the real metal; r²SCAN0 puts this form 99 meV per atom lower than hcp Ti) and ferromagnetic bcc Fe (space group Im-3m).", "Magnetism: ferrimagnetic, with a net moment of 0.50 μB per formula unit (μ₀M = 0.198 T). Spins are opposed in all of the Fe–Ti pairs at 2.68 Å and in none of the Fe–Fe pairs at 3.10 Å. The moments within atomic spheres, whose radii are about 0.4 of each atom's shortest bond and so grow with it, are Ti −1.55, Fe 3.01 μB. r²SCAN gives smaller moments or none. These came from a start with parallel high spins in r²SCAN0, which ended 164 meV per atom below its run from r²SCAN's state, before any atom moved. Opposed spins of that size weren't tried, so they may lie lower.", "r²SCAN had relaxed the crystal to 12.68 Å³ per atom.", "Band gap (r²SCAN0): none, so it is a metal."]}, "run_times": {"this_calculation": ["r²SCAN single point, 15 runs: from 4 s (2 atoms, 13×13×13 k-mesh, spin-polarised) to 38 s (4 atoms, 1,024 k-points, spin-polarised, light settings) on 4 vCPUs (Intel Xeon), summing to 4.0 min.", "r²SCAN relaxation, 5 runs (2 atoms): from 5 s (3,456 k-points, 3 steps) to 91 s (3,456 k-points, spin-polarised, 7 steps) on 4 vCPUs (Intel Xeon), summing to 4.1 min.", "r²SCAN0 single point, 3 runs (2 atoms, 13×13×13 k-mesh): from 86 s to 6.0 min (spin-polarised) on 16 vCPUs (AMD EPYC), summing to 12 min.", "r²SCAN0 relaxation (2 atoms, 13×13×13 k-mesh, spin-polarised, 7 steps): 25 min on 16 vCPUs (Intel Xeon).", "Together these used 11 vCPU-hours."]}}